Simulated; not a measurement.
{"formula": "InBO2", "space_group": "P4_1", "property": "spin–orbit splittings at the band edges", "method": {"name": "r²SCAN with spin–orbit coupling", "program": "dft", "known_error": "In our tests on 11 semiconductors with no atom heavier than tellurium, r²SCAN's split-off energies were typically 5% under the measured ones (in Carrier and Wei, arXiv:cond-mat/0403409), while its gaps are usually too narrow, and its spin splittings have had only one test against measurement (Sakano et al., arXiv:1205.3005)."}, "notes": ["The bands, and so the gap, were made self-consistent with spin–orbit coupling, with no atom moved.", "The remaining notes are on the crystal's structure and ground state.", "The gap of an oxide of Zn, Cd, In or tetravalent Sn in r²SCAN is often half the real one."], "caution": "The crystal's structure or ground state is in some doubt; see the notes after the results.", "values": {"r²SCAN_gap_without_the_coupling_eV": 1.66, "r²SCAN_gap_with_the_coupling_eV": 1.65, "valence_top_at": "X", "conduction_bottom_at": "M", "valence_spin_splitting_meV": 0, "valence_spin_splitting_coefficient_α_eV_Å": "under 0.05", "conduction_spin_splitting_meV": 0, "conduction_spin_splitting_coefficient_α_eV_Å": 0.06}, "structure": {"cell": {"a": 7.296, "c": 9.144}, "sites": [["In", "4a", -0.0103, 0.252, 0], ["In", "4a", 0.2304, 0.2884, 0.336], ["B", "4a", 0.1357, 0.4655, 0.7729], ["B", "4a", 0.394, 0.5399, 0.6053], ["O", "4a", 0.0436, 0.5437, 0.3105], ["O", "4a", 0.1957, 0.5049, 0.6336], ["O", "4a", 0.2628, 0.427, 0.8813], ["O", "4a", 0.4311, 0.4919, 0.4537]], "relaxed_in": "r²SCAN", "starting_structure": "a calculated one from the Alexandria database"}, "ground_state": {"method": "r²SCAN", "program": "dft", "energy_above_hull_meV_per_atom": 76, "magnetic_order": "none"}, "notes_on_the_results": {"notes": ["Without the coupling, neither edge is a threefold level that lies clear of the other bands, so no split-off energy is given.", "Spins at the valence edge: the band's two branches lie within 1 meV of each other. Near X they have no splitting that is linear in k, or one with a coefficient under 0.05 eV Å. The fit gives about 0.024, which is too small to be resolved here.", "Spins at the conduction edge: the band's two branches lie within 1 meV of each other. Near M they part by 2αk, with a linear coefficient α of 0.06 eV Å along [0 0 1] and under 0.05 across it. The spins mix Rashba's pattern with a radial one. Their component along any one axis makes up at most 80% of their squared length, with each direction of k weighted by its splitting squared. Rashba's pattern makes up 17% of the spins' squared length, with the same weights.", "The remaining notes are on the crystal's structure and ground state.", "The crystal's relaxation moved far from the starting structure."]}, "run_times": {"this_property": ["r²SCAN+SOC single point with band energies (32 atoms, 36 k-points, with a search for the band edges over many further k-points): 2.0 min on 16 vCPUs (AMD EPYC)."]}}